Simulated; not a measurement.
{"formula": "ZnGa2TeSe3", "space_group": "P1", "property": "orbital make-up of the electronic states", "method": {"name": "r²SCAN+rVV10, with Löwdin's projections of the states", "program": "our DFT code", "known_error": "In our tests on 61 crystals, our DFT code and VASP agreed within 0.05 eV on a centre and 1 point on a share nine times in ten, but another choice of orbitals often changes a share by 10 to 60% of itself, and typically moves a centre by 0.1 eV, or by 0.3 for an early metal's d and 0.7 for a metal's p."}, "notes": ["Our DFT code projects the states on free atoms' orbitals, made orthogonal by Löwdin's method, and our own script averages over energy, so counts and shares are approximate.", "A shell's centre is the mean energy of the middle 80% of its filled states, over all its element's atoms, and its marks are the means around their 10% and 90% points. Its count includes its share of the bonds, so a formally empty shell has one too.", "In our tests against measurement (in arXiv:1505.05245 and arXiv:2007.11150), r²SCAN put the d states of Zn and Cd 1.6 to 3.2 eV too high.", "Energies are from the valence-band top, and states are counted down to −17 eV. A shell may have gaps between its marks, so its centre is a mean and needn't be a level. Weight in a distant band can pull a mark far out, and the centre too.", "The shares of the highest filled and the lowest empty state are means over any states that are degenerate with them. Those within 0.3 eV can differ, since a flatter band nearby can outweigh that state.", "The rest of the states lies in shells that aren't named, such as most elements' outer s, or in no orbital, as between the atoms. Most metals' empty p shells aren't projected on, so their neighbours' counts and shares take in part of that weight.", "These states are calculated without spin–orbit coupling, which would split Se 4p and Te 5p.", "The remaining notes are on the crystal's structure and ground state.", "The gap in r²SCAN+rVV10 is typically 20 to 30% too narrow, by our tests.", "With spin–orbit coupling a gap in r²SCAN+rVV10 is usually too narrow, so it needn't be nearer the real one than the gap without."], "values": {"filled_shells": {"Zn 3d": {"electrons_per_atom": 10.0, "centre_eV": -6.73, "lower_mark_eV": -6.9, "upper_mark_eV": -6.3}, "Ga 4s": {"electrons_per_atom": 1.1, "centre_eV": -7.22, "lower_mark_eV": -13.3, "upper_mark_eV": -4.3}, "Ga 4p": {"electrons_per_atom": 1.8, "centre_eV": null, "lower_mark_eV": null, "upper_mark_eV": -1.6}, "Te 5s": {"electrons_per_atom": 1.7, "centre_eV": -10.71, "lower_mark_eV": -11.3, "upper_mark_eV": -5.6}, "Te 5p": {"electrons_per_atom": 4.4, "centre_eV": -2.18, "lower_mark_eV": -5.4, "upper_mark_eV": -0.5}, "Se 4p": {"electrons_per_atom": 4.6, "centre_eV": -2.73, "lower_mark_eV": -5.9, "upper_mark_eV": -0.8}}, "shares_within_0.3_eV_of_the_valence_band_top_percent": {"Se 4p": 46, "Te 5p": 44, "Ga 4p": 4, "Te 5s": 2, "Zn 3d": 1, "the rest": 3}, "shares_within_0.3_eV_of_the_conduction_band_bottom_percent": {"Ga 4s": 29, "Se 4p": 21, "Ga 4p": 9, "Te 5p": 7, "Te 5s": 2, "the rest": 33}, "shares_of_the_highest_filled_state_percent": {"Se 4p": 50, "Te 5p": 42, "Ga 4p": 3, "Te 5s": 1, "Zn 3d": 1, "the rest": 3}, "shares_of_the_lowest_empty_state_percent": {"Ga 4s": 31, "Se 4p": 19, "Te 5p": 5, "Te 5s": 4, "Ga 4p": 2, "the rest": 39}}, "structure": {"cell": {"a": 5.637, "b": 5.667, "c": 6.764, "alpha": 113.46, "beta": 113.7, "gamma": 91.03}, "sites": [["Zn", "1a", 0, 0, 0], ["Ga", "1a", 0.5183, 0.486, 0.0026], ["Ga", "1a", 0.7764, 0.2599, 0.5149], ["Te", "1a", 0.3804, 0.8599, 0.284], ["Se", "1a", 0.1441, 0.1124, 0.7433], ["Se", "1a", 0.6214, 0.6186, 0.7418], ["Se", "1a", 0.9036, 0.3896, 0.2647]], "relaxed_in": "r²SCAN+rVV10", "starting_structure": "a calculated one from the Open Quantum Materials Database"}, "ground_state": {"method": "r²SCAN+rVV10", "program": "our DFT code", "energy_above_hull_meV_per_atom": 13, "magnetic_order": "none"}, "notes_on_the_results": {"notes": ["Part of Ga 4p lies far down, among the s bands, which pull its lower mark down to −13.0 eV, and can pull its centre too, which comes out at −5.46 eV, so neither is given as a value."]}, "run_times": {"this_property": ["Our DFT code, r²SCAN+rVV10 single point with density of states (7 atoms, 5×5×5 k-mesh, 1,210-point k-mesh for the density of states): 41 s on 16 vCPUs (AMD EPYC)."]}}